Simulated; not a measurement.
{"property": "hyperfine couplings of a paramagnetic defect, as ESR and ENDOR would see them", "host": "silicon", "formula": "Si", "defect": "Au on a site of Si next to an interstitial F", "symbol": "Au_Si–F_i", "charge": 0, "spin_S": "1", "method": "Every coupling is calculated by DFT, and not measured, in the plane-wave PAW program VASP 6.6.1 (a patched build), with the tensors as in Szász, Hornos, Marsman and Gali (Phys. Rev. B 88, 075202). Each is under its method's name: the screened hybrid HSE06; DD-PBE0, an unscreened hybrid with a share of 1/ε∞ = 0.089 of exact exchange (with ε∞ from HSE06 in our DFT code); the meta-GGA r²SCAN; or the GGA PBEsol. With less exact exchange a trapped carrier tends to spread further. The cell has 216 sites, on r²SCAN's lattice from our DFT code, with the Γ point alone, a cutoff of 400 eV and the PAW files Au, F and Si_GW. The starting structure and the spin came from an earlier search over sites, shapes and spins, in r²SCAN and HSE06 in our DFT code. HSE06 relaxed it at that spin, aiming at forces under 0.05 eV/Å. Each method was then made self-consistent at that one structure and spin, from HSE06's orbitals. To show the one k-point's error, which is probably smaller in the hybrids, PBEsol was also run on a 2×2×2 Monkhorst–Pack mesh. The contact term includes VASP's perturbative term for the core's polarisation at Au and F, which VASP finds with a GGA's potential in every method. It leaves out the frozen core's polarisation at Si. No quadrupole coupling is given for Au, as the field gradient there depends too much on the PAW file or on spin–orbit coupling. No zero-field splitting is given, since this method can't give one for spins on heavier atoms or on separate anions. The calculation is scalar-relativistic, with no spin–orbit coupling, and so has no g shift and no orbital term. It has no vibrations either. Nuclear spins, moments and abundances are from EasySpin's table, after Stone (IAEA INDC(NDS)-0658 and 0650).", "lab_check": "For transition-metal guests' own nuclei, the method missed its check against 28 measured couplings: HSE06's median error in a coupling's size was 39%, with 8 within 30%. DD-PBE0's was 39%, r²SCAN's 51% and PBEsol's 48%. Even the 16 d³ and d⁵ ions of V to Fe, which have little orbital moment, were all too small in size in HSE06, by 30 to 57%. The 5 d⁷ and d⁸ ions of Co, Ni and Cu, whose orbital term is left out, were all too large, by 15 to 216%. For nuclei other than transition-metal guests' own, the method passed its check against 73 measured couplings of 45 centres: HSE06's median error in a coupling's size was 7%, with 65 within 30%. DD-PBE0's was 7%, r²SCAN's 10% and PBEsol's 19%. HSE06's median error in 16 measured quadrupole couplings' sizes was 8%, and 58 of 71 centres had the point group of their source's model. Signs weren't checked, and many of the measured values were read from abstracts or from others' tables. Another 8 measured centres have no finished calculation.", "known_error": "In tests in HSE06 on a few centres, the largest coupling of the atom with the most spin changed by up to 7% in a cell twice as large (5 centres, in SiC, AlN, Si₃N₄ and HfO₂), by up to 3% with a higher cutoff and finer grids (9 centres), and by under 1% when relaxed further (10). In the first two of those tests, weaker couplings changed by up to 11% and 6%. All of those were at the Γ point. For five more centres in smaller cells of InGaZnO₄, In₂O₃ and ZnO, three of them at a mean-value point, the higher cutoff and finer grids changed none by over 4%. In narrower gaps the spin reaches further, and the errors are larger: for Se⁺ in Si, in PBEsol, 512 sites on a mesh changed the nearest Si's coupling by about 20%, and a weaker one by over a factor of two. Each PAW file was tested on a few small radicals or free ions, against all-electron X2C in PySCF in the same functional, with the coupling's operator by our own code. Each isotope below has VASP's error in a for the worst test with s-like spin, and for the worst with pure p or d spin, whose a comes from polarisation alone, where there was such a test. Those errors are percentages of the all-electron HSE06 value, and a positive one lies on the side away from zero. With p or d spin, much of r²SCAN's and PBEsol's difference from HSE06 in a is this error in the core's treatment, so b and the atoms' spins compare the functionals more fairly. The field gradients weren't tested in that way. Quadrupole couplings of B, Zn, Ga, Ge and In may be somewhat off. Searching 61 defects again, with three times the random moves, found a lower state at 7 of their 183 stable charges (4%).", "definitions": "Couplings are for H = S·A·I, with the state's whole spin S, and include the sign of the isotope's magnetic moment. The isotropic part a is the contact term. The axial part b is half of the dipolar principal value of largest size, so an axial tensor has a + 2b along its axis and a − b across it. At g = 2, 28.0 MHz splits a line by 1 mT. Vzz is the electric field gradient's principal value of largest size, and η is |Vxx − Vyy|/|Vzz|. In the methods other than HSE06, b and Vzz are from the principal values whose axes lie nearest to HSE06's. An atom's spin is the net spin, in electrons, of all the space that is nearer to it than to any other atom, so a vacancy's is shared among its neighbours. The parts by angular momentum are those within its PAW sphere, which misses much of a diffuse orbital and can take in some of a neighbour's. Places are in Å from the defect's middle. They and the axes are in the Cartesian frame of the primitive cell below. A small v is a vacancy.", "notes": ["Another state, with S = 0, was relaxed too, and in HSE06 lies 0.06 eV above this one, which is too close to tell which is the ground state.", "Spin lies in the d shell of Au. Except in high-spin d⁵ and octahedral d³, the missing orbital term can change its couplings by up to a factor of three, or even their sign."], "structure_in_HSE06": {"in_words": "One Au lies between the sites, with 6 Si at 2.41 to 3.00 Å and 1 F at 2.50 Å. One F lies between the sites, with 1 Si at 1.62 Å. A 4-fold site of Si is empty, 1.31 Å from the Au and 1.20 Å from the F. Those two atoms are 2.50 Å apart.", "atoms_as_element_x_y_z_spin": ["Au 0.70 0.80 0.69 0.27", "F -0.65 -0.83 -0.64 0.03", "Si -1.65 -1.61 -1.64 0.00", "Si 1.44 1.52 -1.49 0.29", "Si -1.48 1.52 1.44 0.29", "Si 1.45 -1.38 1.45 0.29", "Si 2.74 2.81 -0.03 0.03", "Si -0.03 2.81 2.74 0.03", "Si 2.75 0.04 2.75 0.03", "Si -0.08 -2.81 -2.88 0.00", "Si -2.88 -2.81 -0.07 0.00", "Si -2.83 0.01 -2.83 0.00"]}, "spin_on_all_atoms_by_element": {"HSE06": {"Au": 0.27, "F": 0.03, "Si": 1.71}, "DD-PBE0": {"Au": 0.25, "F": 0.02, "Si": 1.73}, "r²SCAN": {"Au": 0.25, "F": 0.02, "Si": 1.73}, "PBEsol": {"Au": 0.22, "F": 0.02, "Si": 1.77}, "PBEsol on the mesh": {"Au": 0.24, "F": 0.02, "Si": 1.74}}, "isotopes": {"¹⁹⁷Au": {"I": "3/2", "γ/2π_MHz/T": 0.741, "Q_barn": 0.547, "natural_abundance_percent": 100.0, "tests_on_radicals": {"with pure d spin": {"all_electron_a_in_HSE06_MHz": -179, "VASP's_error_percent": {"HSE06": -9, "PBEsol": 14}}, "with s-like spin": {"all_electron_a_in_HSE06_MHz": 2786, "VASP's_error_percent": {"HSE06": 5, "r²SCAN": 8, "PBEsol": 12}}, "VASP's_error_in_b_in_HSE06_percent": 25}}, "¹⁹F": {"I": "1/2", "γ/2π_MHz/T": 40.078, "natural_abundance_percent": 100.0, "tests_on_radicals": {"with s-like spin": {"all_electron_a_in_HSE06_MHz": 999, "VASP's_error_percent": {"HSE06": -1, "r²SCAN": 7, "PBEsol": 0}}, "with pure p spin": {"all_electron_a_in_HSE06_MHz": 153, "VASP's_error_percent": {"HSE06": 32, "r²SCAN": 205, "PBEsol": 59}}, "VASP's_error_in_b_in_HSE06_percent": 1}}, "²⁹Si": {"I": "1/2", "γ/2π_MHz/T": -8.465, "natural_abundance_percent": 4.6832, "tests_on_radicals": {"with s-like spin": {"all_electron_a_in_HSE06_MHz": -416, "VASP's_error_percent": {"HSE06": 1, "r²SCAN": -5, "PBEsol": 2}}, "with pure p spin": {"all_electron_a_in_HSE06_MHz": -145, "VASP's_error_percent": {"HSE06": 3, "r²SCAN": -15, "PBEsol": 8}}, "VASP's_error_in_b_in_HSE06_percent": -1}}}, "about_the_shells": "No symmetry was imposed on the runs. The approximate point group has those of the crystal's operations that keep the nearby atoms within 0.07 Å (0.2 Å in a flexible network, if its bonds match), and the main spins and their couplings within 15%, in HSE06 or on a mesh if one was run. Spins and tensors are averaged over it, since the supercell and its k-point often have less symmetry than the defect. Where they split like nuclei by more than that, the group found is too low. A shell is the nuclei of one element that lie about as far from the defect's middle and whose principal values match within about 5% of the largest, by symmetry or by chance. Its values are their mean, and its place, neighbours and axis are those of one of them. Only the defect's own atoms, those with the most spin and the most strongly coupled are given, and none that lies nearly as close to the defect's image in the next cell. The values are for one frozen structure, whose spin can be gathered on fewer atoms than ESR finds. A real centre that hops or tunnels between like distortions shows their average, and one on another of the host's sites may differ.", "approximate_point_group": "Cs", "shells": [{"nucleus": "¹⁹⁷Au", "count": 1, "role": "the defect's own", "place_Å": "0.70 0.80 0.69", "from_the_nearest_atom_with_the_most_spin_Å": 2.41, "neighbours": "5 Si at 2.41 to 2.96 Å and 1 F at 2.50 Å", "spin_on_each_atom": {"HSE06": 0.265, "DD-PBE0": 0.251, "r²SCAN": 0.248, "PBEsol": 0.217, "PBEsol on the mesh": 0.239}, "spin_in_its_sphere_in_HSE06": {"s": -0.016, "p": 0.142, "d": 0.058}, "isotropic_a_MHz": {"HSE06": -72.5, "DD-PBE0": -52.2, "r²SCAN": -76.4, "PBEsol": -26.5, "PBEsol on the mesh": -31.4}, "core's_part_of_a_in_HSE06_MHz": -3.38, "axial_b_MHz": {"HSE06": -8.2, "DD-PBE0": -7.49, "r²SCAN": -7.65, "PBEsol": -6.31, "PBEsol on the mesh": -6.75}, "principal_values_in_HSE06_MHz": [-88.9, -64.4, -64.1], "axis_of_b_in_HSE06": "0.56 0.60 0.56"}, {"nucleus": "¹⁹F", "count": 1, "role": "the defect's own", "place_Å": "-0.65 -0.83 -0.64", "from_the_nearest_atom_with_the_most_spin_Å": 3.01, "neighbours": "1 Si at 1.62 Å", "spin_on_each_atom": {"HSE06": 0.026, "DD-PBE0": 0.023, "r²SCAN": 0.024, "PBEsol": 0.018, "PBEsol on the mesh": 0.024}, "spin_in_its_sphere_in_HSE06": {"p": 0.005}, "isotropic_a_MHz": {"HSE06": -8.99, "DD-PBE0": -4.82, "r²SCAN": 0.75, "PBEsol": -2.8, "PBEsol on the mesh": -0.87}, "core's_part_of_a_in_HSE06_MHz": -4.56, "axial_b_MHz": {"HSE06": -1.84, "DD-PBE0": -1.29, "r²SCAN": -1.57, "PBEsol": -0.41, "PBEsol on the mesh": -2.07}, "principal_values_in_HSE06_MHz": [-12.7, -8.66, -5.63]}, {"nucleus": "²⁹Si", "count": 3, "role": "the one with the most spin in HSE06", "place_Å": "1.45 -1.38 1.45", "neighbours": "3 Si at 2.33 to 2.34 Å and 1 Au at 2.43 Å", "spin_on_each_atom": {"HSE06": 0.291, "DD-PBE0": 0.263, "r²SCAN": 0.277, "PBEsol": 0.212, "PBEsol on the mesh": 0.238}, "spin_in_its_sphere_in_HSE06": {"s": 0.013, "p": 0.108, "d": 0.003}, "isotropic_a_MHz": {"HSE06": -49.0, "DD-PBE0": -40.2, "r²SCAN": -52.1, "PBEsol": -32.9, "PBEsol on the mesh": -40.8}, "axial_b_MHz": {"HSE06": -17.7, "DD-PBE0": -15.9, "r²SCAN": -16.8, "PBEsol": -12.7, "PBEsol on the mesh": -14.1}, "principal_values_in_HSE06_MHz": [-84.4, -31.4, -31.2], "axis_of_b_in_HSE06": "-0.57 0.59 -0.57"}, {"nucleus": "²⁹Si", "count": 1, "place_Å": "4.09 -1.34 4.09", "from_the_nearest_atom_with_the_most_spin_Å": 3.74, "neighbours": "4 Si at 2.34 to 2.36 Å", "spin_on_each_atom": {"HSE06": 0.043, "DD-PBE0": 0.043, "r²SCAN": 0.044, "PBEsol": 0.042, "PBEsol on the mesh": 0.043}, "spin_in_its_sphere_in_HSE06": {"s": 0.004, "p": 0.015, "d": 0.001}, "isotropic_a_MHz": {"HSE06": -18.3, "DD-PBE0": -16.8, "r²SCAN": -19.1, "PBEsol": -14.4, "PBEsol on the mesh": -17.8}, "axial_b_MHz": {"HSE06": -2.68, "DD-PBE0": -2.63, "r²SCAN": -2.68, "PBEsol": -2.46, "PBEsol on the mesh": -2.54}, "principal_values_in_HSE06_MHz": [-23.7, -15.9, -15.4], "axis_of_b_in_HSE06": "-0.55 0.63 -0.55"}, {"nucleus": "²⁹Si", "count": 2, "place_Å": "-1.41 4.16 4.08", "from_the_nearest_atom_with_the_most_spin_Å": 3.73, "neighbours": "4 Si at 2.34 to 2.36 Å", "spin_on_each_atom": {"HSE06": 0.04, "DD-PBE0": 0.04, "r²SCAN": 0.041, "PBEsol": 0.04, "PBEsol on the mesh": 0.041}, "spin_in_its_sphere_in_HSE06": {"s": 0.004, "p": 0.014, "d": 0.001}, "isotropic_a_MHz": {"HSE06": -16.8, "DD-PBE0": -15.3, "r²SCAN": -17.4, "PBEsol": -12.7, "PBEsol on the mesh": -16.5}, "axial_b_MHz": {"HSE06": -2.5, "DD-PBE0": -2.47, "r²SCAN": -2.5, "PBEsol": -2.33, "PBEsol on the mesh": -2.39}, "principal_values_in_HSE06_MHz": [-21.8, -14.5, -14.0], "axis_of_b_in_HSE06": "0.63 -0.55 -0.55"}, {"nucleus": "²⁹Si", "count": 4, "place_Å": "-4.14 4.11 1.31", "from_the_nearest_atom_with_the_most_spin_Å": 3.71, "neighbours": "4 Si at 2.36 Å", "spin_on_each_atom": {"HSE06": 0.023, "DD-PBE0": 0.023, "r²SCAN": 0.023, "PBEsol": 0.022, "PBEsol on the mesh": 0.025}, "spin_in_its_sphere_in_HSE06": {"s": 0.002, "p": 0.008, "d": 0.001}, "isotropic_a_MHz": {"PBEsol": -6.82, "PBEsol on the mesh": -9.52}, "axial_b_MHz": {"HSE06": -1.43, "DD-PBE0": -1.39, "r²SCAN": -1.43, "PBEsol": -1.27, "PBEsol on the mesh": -1.31}, "principal_values_in_HSE06_MHz": [-11.7, -7.54, -7.25], "axis_of_b_in_HSE06": "-0.56 0.61 0.56"}, {"nucleus": "²⁹Si", "count": 2, "place_Å": "4.06 1.40 1.33", "from_the_nearest_atom_with_the_most_spin_Å": 3.83, "neighbours": "4 Si at 2.35 to 2.37 Å", "spin_on_each_atom": {"HSE06": 0.01, "DD-PBE0": 0.01, "r²SCAN": 0.01, "PBEsol": 0.011, "PBEsol on the mesh": 0.011}, "spin_in_its_sphere_in_HSE06": {"s": 0.002, "p": 0.001, "d": 0.001}, "isotropic_a_MHz": {"HSE06": -10.7, "DD-PBE0": -11.6, "r²SCAN": -12.1, "PBEsol": -12.3, "PBEsol on the mesh": -10.9}, "axial_b_MHz": {"HSE06": -0.29, "DD-PBE0": -0.26, "r²SCAN": -0.27, "PBEsol": -0.18, "PBEsol on the mesh": -0.28}, "principal_values_in_HSE06_MHz": [-11.3, -10.5, -10.3], "axis_of_b_in_HSE06": "0.97 -0.19 -0.12"}, {"nucleus": "²⁹Si", "count": 2, "place_Å": "4.03 -4.06 1.30", "from_the_nearest_atom_with_the_most_spin_Å": 3.72, "neighbours": "4 Si at 2.36 Å", "spin_on_each_atom": {"HSE06": 0.022, "DD-PBE0": 0.022, "r²SCAN": 0.022, "PBEsol": 0.021, "PBEsol on the mesh": 0.024}, "spin_in_its_sphere_in_HSE06": {"s": 0.002, "p": 0.007, "d": 0.001}, "isotropic_a_MHz": {"PBEsol": -5.94, "PBEsol on the mesh": -9.02}, "axial_b_MHz": {"HSE06": -1.36, "DD-PBE0": -1.32, "r²SCAN": -1.35, "PBEsol": -1.19, "PBEsol on the mesh": -1.24}, "principal_values_in_HSE06_MHz": [-11.0, -7.05, -6.79], "axis_of_b_in_HSE06": "0.62 -0.56 0.55"}], "agreement_between_methods": {"about": "Each is against HSE06. The overlap is 1 − Σ|s − s′|/Σ(|s| + |s′|) over all atoms, and is 1 where their spins are the same. The counts and the mean are over the shells above that have a principal value of 5 MHz or more in HSE06, and the mean is of the changes' sizes, in the principal value whose axis lies nearest to that of HSE06's largest.", "DD-PBE0": {"overlap_of_the_atoms'_spins": 0.95, "shells_with_the_same_sign_of_a": "8 of 8", "same_strongest_shell": false, "mean_change_in_the_largest_principal_value_percent": 15}, "r²SCAN": {"overlap_of_the_atoms'_spins": 0.96, "shells_with_the_same_sign_of_a": "7 of 8", "same_strongest_shell": true, "mean_change_in_the_largest_principal_value_percent": 15}, "PBEsol": {"overlap_of_the_atoms'_spins": 0.85, "shells_with_the_same_sign_of_a": "8 of 8", "same_strongest_shell": false, "mean_change_in_the_largest_principal_value_percent": 32}}, "host_crystal": {"space_group": "Fd-3m", "primitive_cell_Å": ["0.0000 2.7221 -2.7221", "-2.7221 -2.7221 0.0000", "0.0000 2.7221 2.7221"], "supercell_matrix": [[-3, -6, -3], [-3, 0, 3], [-3, 0, -3]], "nearest_image_Å": 16.3}, "run_times": ["a rough start in PBEsol or PBEsol+U, an HSE06 relaxation, and the couplings in HSE06 and then in the three other methods, and in PBEsol on a mesh, in VASP (217 atoms): 8,894 s on 32 vCPUs (AMD EPYC).", "a rough start in PBEsol or PBEsol+U and an HSE06 relaxation of the other state, in VASP (217 atoms): 2,733 s on 32 vCPUs (AMD EPYC)."]}